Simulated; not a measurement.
{"material": "amorphous HfSiO₄ on SiGe", "family": "amorphous insulators on silicon, germanium and other cubic channels", "design": {"channel": "SiGe", "host": "Si", "guest": "Hf", "share": 0.5, "nitrogen": 0}, "what": "one cell of amorphous HfSiO₄", "formula": "Hf18O72Si18", "method": "Quenched from the melt with the learned potential PET-MAD, which also gave the vibrations, and relaxed with its cell in r²SCAN (our DFT code). The gap with vibrations is from one snapshot, so its difference from the gap at rest is noisy. A gap is at Γ. It passes over one filled level for every 20 anions, and up to as many empty ones that are spread over fewer than ten atoms. The optical permittivity is from r²SCAN in VASP.", "check_against_measurements": {"summary": "This method failed its check, against internal photoemission from one group on 12 channels and photoemission from seven groups on silicon. Between channels, a change in the insulator's conduction edge over the channel's valence edge was 0.68 eV off (root mean square), where 0.5 was allowed and predicting no change gives 0.70. A change of insulator was 0.69 eV off for electrons, against 0.64, and 0.87 for holes, against 0.92. Without silica, both were about twice as far off as predicting no change. Against internal photoemission, the conduction edges of insulators other than silica lay 0.5 eV too low on silicon, on average, and 0.5 eV too high on germanium. Barriers for holes were 0.7 eV too high on average, and Al₂O₃'s and HfO₂'s on silicon 0.9 to 2.3 eV too high. Nine of the alloy channels weren't compared, SiGe among them. The channel's gap, which the barrier for electrons subtracts, is unchecked, as are the density, the permittivity and the bonds.", "properties": {}}, "caveats": ["By our own rule, a cell is partly crystallised if its cations' strongest Bragg peak is over half a perfect crystal's. Glassy ones have 0.15 to 0.4 of it, and some lie between.", "The hybrid's gaps of these glasses can miss those of real films by about 2 eV either way. Silica's is 9.9 eV against a measured 8.9 (Afanas'ev and Stesmans, 2000)."], "quench_ps": 13.8, "partly_crystallised": false, "density_g_cm3": 5.013, "optical_permittivity_zz": 2.86, "gap_ev": {"r2scan": 5.239, "hse06": 6.382, "dielectric_dependent_pbe0": 8.149, "dielectric_dependent_pbe0_with_vibrations": 8.159}, "cations": {"Hf": {"anions_around": 5.833, "median_bond_angstrom": 2.083}, "Si": {"anions_around": 4.0, "median_bond_angstrom": 1.623}}, "largest_force_left_ev_angstrom": 0.04, "structure_from_learned_potential": {"lattice_angstrom": [[11.715, 0.0, 0.0], [0.0, 11.715, 0.0], [0.0, 0.0, 11.715]], "sites_fractional": [["Si", 0.7747, 0.3859, 0.4431], ["O", 0.7746, 0.3145, 0.5586], ["O", 0.5317, 0.5741, 0.2897], ["Si", 0.1816, 0.4853, 0.1832], ["Hf", 0.7409, 0.853, 0.5303], ["Si", 0.9222, 0.7272, 0.9353], ["O", 0.8564, 0.1499, 0.1984], ["Si", 0.2938, 0.8432, 0.2239], ["Hf", 0.4791, 0.0251, 0.2433], ["O", 0.338, 0.1109, 0.2903], ["Hf", 0.0054, 0.3975, 0.9709], ["O", 0.1216, 0.7389, 0.4556], ["O", 0.5924, 0.8442, 0.6136], ["Hf", 0.2321, 0.2365, 0.2337], ["Hf", 0.7488, 0.1708, 0.638], ["Hf", 0.6015, 0.9195, 0.7609], ["Si", 0.7388, 0.5869, 0.5707], ["O", 0.6465, 0.3878, 0.3824], ["Hf", 0.7117, 0.5058, 0.0413], ["O", 0.3359, 0.2882, 0.108], ["O", 0.8063, 0.5167, 0.4698], ["O", 0.3003, 0.537, 0.1438], ["O", 0.6848, 0.0439, 0.5183], ["Si", 0.571, 0.1146, 0.4767], ["O", 0.8383, 0.3123, 0.3472], ["O", 0.7099, 0.8802, 0.0548], ["Hf", 0.3057, 0.7189, 0.8529], ["O", 0.7917, 0.6892, 0.9684], ["O", 0.3874, 0.7386, 0.25], ["O", 0.383, 0.6517, 0.7195], ["O", 0.1804, 0.6256, 0.9123], ["O", 0.0881, 0.181, 0.1796], ["O", 0.7134, 0.3729, 0.1437], ["O", 0.3997, 0.7131, 0.9885], ["Si", 0.6674, 0.0105, 0.0397], ["O", 0.609, 0.7917, 0.8749], ["O", 0.4367, 0.4359, 0.4438], ["O", 0.1467, 0.6582, 0.703], ["O", 0.8994, 0.0669, 0.8273], ["Hf", 0.4409, 0.6218, 0.1205], ["O", 0.5715, 0.2114, 0.5783], ["O", 0.3693, 0.9326, 0.1506], ["O", 0.2667, 0.8755, 0.7986], ["O", 0.268, 0.076, 0.6451], ["Si", 0.9012, 0.9362, 0.779], ["O", 0.3298, 0.3052, 0.6093], ["O", 0.2101, 0.4037, 0.2975], ["O", 0.4966, 0.906, 0.3518], ["O", 0.0917, 0.585, 0.2089], ["Hf", 0.5954, 0.1916, 0.8886], ["O", 0.4008, 0.6876, 0.4935], ["O", 0.2171, 0.2169, 0.4198], ["Hf", 0.266, 0.0473, 0.4524], ["O", 0.7573, 0.1086, 0.9881], ["O", 0.437, 0.0762, 0.4967], ["Si", 0.6603, 0.4297, 0.7588], ["O", 0.9702, 0.0472, 0.0445], ["O", 0.0675, 0.4566, 0.8245], ["O", 0.7816, 0.9105, 0.7145], ["O", 0.5473, 0.2499, 0.0435], ["O", 0.5026, 0.4674, 0.0625], ["O", 0.0033, 0.7177, 0.044], ["Hf", 0.5197, 0.7362, 0.384], ["O", 0.8788, 0.4874, 0.0208], ["O", 0.4871, 0.3493, 0.2461], ["O", 0.6022, 0.5992, 0.5318], ["O", 0.911, 0.9114, 0.4838], ["O", 0.6971, 0.2932, 0.7735], ["Si", 0.0904, 0.5928, 0.8109], ["Si", 0.6738, 0.7619, 0.9907], ["Si", 0.9805, 0.0025, 0.5682], ["Si", 0.8951, 0.1186, 0.9546], ["O", 0.0049, 0.9327, 0.6871], ["O", 0.0115, 0.9949, 0.2649], ["Hf", 0.2758, 0.3786, 0.4723], ["Si", 0.3125, 0.9488, 0.6914], ["O", 0.9653, 0.6481, 0.8333], ["Hf", 0.7249, 0.24, 0.2437], ["O", 0.5898, 0.1525, 0.3457], ["Hf", 0.046, 0.8691, 0.3725], ["O", 0.9332, 0.2494, 0.9478], ["O", 0.1228, 0.3992, 0.0926], ["O", 0.6811, 0.7818, 0.3933], ["Hf", 0.4494, 0.5484, 0.6006], ["O", 0.7454, 0.5114, 0.6877], ["O", 0.5346, 0.4439, 0.7034], ["Hf", 0.236, 0.7049, 0.5642], ["O", 0.6527, 0.0861, 0.7566], ["O", 0.6289, 0.0598, 0.1612], ["O", 0.0974, 0.0115, 0.4933], ["O", 0.9798, 0.7657, 0.2599], ["O", 0.4426, 0.9898, 0.7247], ["O", 0.6622, 0.4678, 0.8914], ["O", 0.9181, 0.8567, 0.8892], ["Si", 0.5286, 0.4433, 0.3385], ["O", 0.4513, 0.2208, 0.8194], ["O", 0.5692, 0.0212, 0.9434], ["O", 0.2632, 0.5261, 0.5508], ["Si", 0.4643, 0.3403, 0.1065], ["Si", 0.9809, 0.0925, 0.1776], ["Hf", 0.4175, 0.1755, 0.664], ["O", 0.9043, 0.1122, 0.5948], ["O", 0.2345, 0.9085, 0.3368], ["O", 0.1842, 0.7863, 0.1592], ["O", 0.6179, 0.6649, 0.0756], ["O", 0.2899, 0.8774, 0.5744], ["O", 0.7995, 0.7064, 0.5887], ["Si", 0.064, 0.7136, 0.1669]]}, "structure_after_r2scan": {"lattice_angstrom": [[11.453, -0.034, 0.007], [-0.034, 11.771, 0.268], [0.007, 0.268, 11.971]], "sites_fractional": [["Si", 0.7845, 0.3942, 0.4454], ["O", 0.7853, 0.317, 0.5576], ["O", 0.5334, 0.5738, 0.288], ["Si", 0.1749, 0.4856, 0.1876], ["Hf", 0.7355, 0.8553, 0.5351], ["Si", 0.9264, 0.7263, 0.9352], ["O", 0.8521, 0.166, 0.196], ["Si", 0.2907, 0.8444, 0.223], ["Hf", 0.4778, 0.0234, 0.247], ["O", 0.3344, 0.1082, 0.2916], ["Hf", 0.0071, 0.3928, 0.9736], ["O", 0.1113, 0.738, 0.4643], ["O", 0.5904, 0.8457, 0.6241], ["Hf", 0.2291, 0.2383, 0.2401], ["Hf", 0.7517, 0.1733, 0.6389], ["Hf", 0.6025, 0.9224, 0.7625], ["Si", 0.7412, 0.5876, 0.5703], ["O", 0.6527, 0.391, 0.3859], ["Hf", 0.7101, 0.5104, 0.032], ["O", 0.3389, 0.2928, 0.119], ["O", 0.8126, 0.5241, 0.4717], ["O", 0.2968, 0.538, 0.1477], ["O", 0.6888, 0.046, 0.5225], ["Si", 0.5763, 0.1181, 0.4744], ["O", 0.8519, 0.3299, 0.3488], ["O", 0.7153, 0.8787, 0.0441], ["Hf", 0.3128, 0.7107, 0.8465], ["O", 0.7906, 0.6881, 0.9619], ["O", 0.3879, 0.7393, 0.2461], ["O", 0.3875, 0.6425, 0.7153], ["O", 0.1846, 0.6197, 0.9115], ["O", 0.088, 0.175, 0.1828], ["O", 0.7169, 0.3868, 0.1463], ["O", 0.3989, 0.7113, 0.9855], ["Si", 0.6629, 0.0061, 0.0366], ["O", 0.6036, 0.7921, 0.8752], ["O", 0.4331, 0.4318, 0.4363], ["O", 0.1496, 0.6527, 0.7048], ["O", 0.9066, 0.0672, 0.8324], ["Hf", 0.4388, 0.6241, 0.1209], ["O", 0.5759, 0.2152, 0.5697], ["O", 0.3673, 0.9384, 0.1527], ["O", 0.2649, 0.8648, 0.7889], ["O", 0.2666, 0.0725, 0.6371], ["Si", 0.9079, 0.9407, 0.7811], ["O", 0.333, 0.3044, 0.606], ["O", 0.2039, 0.403, 0.3011], ["O", 0.4811, 0.902, 0.3567], ["O", 0.0852, 0.5848, 0.213], ["Hf", 0.5901, 0.1915, 0.8875], ["O", 0.3988, 0.6849, 0.4912], ["O", 0.2217, 0.2151, 0.4203], ["Hf", 0.2694, 0.0405, 0.4497], ["O", 0.7538, 0.1066, 0.9847], ["O", 0.4415, 0.0761, 0.4959], ["Si", 0.6631, 0.4277, 0.7588], ["O", 0.9634, 0.046, 0.0539], ["O", 0.0683, 0.4536, 0.828], ["O", 0.7844, 0.917, 0.7198], ["O", 0.5489, 0.2559, 0.0383], ["O", 0.5041, 0.4725, 0.0638], ["O", 0.0004, 0.7157, 0.0476], ["Hf", 0.517, 0.7318, 0.3805], ["O", 0.8802, 0.4861, 0.011], ["O", 0.5039, 0.3478, 0.2445], ["O", 0.6022, 0.5957, 0.5299], ["O", 0.9086, 0.9115, 0.4923], ["O", 0.7009, 0.2923, 0.7738], ["Si", 0.0922, 0.5891, 0.8136], ["Si", 0.6736, 0.7628, 0.9874], ["Si", 0.9825, 0.0027, 0.5675], ["Si", 0.8952, 0.1163, 0.9561], ["O", 0.0116, 0.9381, 0.6885], ["O", 0.9873, 0.997, 0.2739], ["Hf", 0.2687, 0.3773, 0.4727], ["Si", 0.3105, 0.9449, 0.6849], ["O", 0.9686, 0.6493, 0.8373], ["Hf", 0.731, 0.261, 0.2541], ["O", 0.5985, 0.1516, 0.3433], ["Hf", 0.0381, 0.868, 0.3744], ["O", 0.9352, 0.2465, 0.9483], ["O", 0.118, 0.3997, 0.1008], ["O", 0.6762, 0.791, 0.4002], ["Hf", 0.4463, 0.5404, 0.5993], ["O", 0.7507, 0.5085, 0.6853], ["O", 0.535, 0.4384, 0.7026], ["Hf", 0.2338, 0.7017, 0.5641], ["O", 0.646, 0.0913, 0.7542], ["O", 0.6231, 0.0404, 0.1571], ["O", 0.0977, 0.0101, 0.4876], ["O", 0.9801, 0.7683, 0.2602], ["O", 0.4403, 0.9886, 0.7228], ["O", 0.6611, 0.4656, 0.887], ["O", 0.9273, 0.8565, 0.8885], ["Si", 0.5309, 0.4423, 0.3368], ["O", 0.4454, 0.2159, 0.8131], ["O", 0.5632, 0.0211, 0.9415], ["O", 0.2599, 0.5233, 0.5491], ["Si", 0.4708, 0.3427, 0.1083], ["Si", 0.9721, 0.0948, 0.1809], ["Hf", 0.4206, 0.1717, 0.6604], ["O", 0.9079, 0.1127, 0.5933], ["O", 0.2254, 0.9027, 0.3325], ["O", 0.1846, 0.7859, 0.1557], ["O", 0.6184, 0.6664, 0.0751], ["O", 0.2912, 0.8768, 0.5701], ["O", 0.7986, 0.708, 0.5903], ["Si", 0.0614, 0.7148, 0.1686]]}, "run_times": ["r²SCAN and HSE06 on the channel's crystal in our DFT code (8 atoms): 40 s on 16 vCPUs (AMD EPYC).", "melt, quench and vibrations of the glass with PET-MAD, 6 runs (108 atoms): 848 to 2,033 s each on 4 vCPUs (AMD EPYC, Intel Xeon).", "r²SCAN relaxation of the glass in our DFT code, 6 runs (108 atoms): 125 to 521 s each on 16 vCPUs (AMD EPYC, Intel Xeon).", "levels of the glass in our DFT code, once with HSE06 and twice with dielectric-dependent PBE0, 6 runs (108 atoms): 339 to 556 s each on 16 vCPUs (AMD EPYC).", "melt and quench of the insulator on the channel with PET-MAD, 10 runs (230 atoms): 612 to 1,210 s each on 16 vCPUs (AMD EPYC, Intel Xeon).", "r²SCAN relaxation of the stack in our DFT code, 10 runs (230 atoms): 181 to 719 s each on 16 vCPUs (AMD EPYC, Intel Xeon)."]}